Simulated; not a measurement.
{"formula": "Na2TlYBr6", "space_group": "R3", "property": "refractive index and optical absorption", "method": {"name": "r²SCAN+rVV10 by independent particles, moved to HSE06's gap, without excitons, local fields, phonons or spin–orbit coupling", "program": "dft", "known_error": "In our tests on 54 crystals with direct gaps over 1.2 eV, it missed the refractive index measured below the gap by 3% on average, while Abbe numbers were about a quarter too high, and absorption near the edge was often only half the measured."}, "notes": ["If p, d or f levels of Tl form a band edge, spin–orbit coupling mixes them, which can brighten a weak or forbidden transition, though not one that parity forbids.", "The onsets share the error of HSE06's gap. In our tests on ten halides of Tl or Pb, HSE06 without spin–orbit coupling missed the measured gap by 0.3 eV on average, either way.", "In our tests on five halides of Tl or Pb, HSE06's gap with the coupling was 0.4 to 1.0 eV narrower than the measured one.", "Coordinates of k are in the reciprocal axes of the conventional cell.", "The remaining notes are on the crystal's structure and ground state.", "The gap of a halide in r²SCAN+rVV10 is typically 25 to 35% too narrow, by our tests.", "With spin–orbit coupling a gap in r²SCAN+rVV10 is usually too narrow, so it needn't be nearer the real one than the gap without."], "caution": "Some of these results are doubtful; see the notes after them.", "values": {"refractive_index_at_long_wavelengths": 1.85, "electronic_permittivity": 3.41, "refractive_index_at_589_nm": 1.9, "refractive_index_at_589_nm_by_polarisation": {"across c": 1.9, "along c": 1.89}, "birefringence_at_long_wavelengths": 0.012, "birefringence_at_589_nm": 0.012, "abbe_number": 24, "onset_of_direct_absorption_at_1_per_μm_eV": 4.89, "onset_above_band_gap_eV": 0.1, "onset_of_direct_absorption_at_10_per_μm_eV": 4.9, "direct_absorption_at_589_nm_per_μm": 0, "efficiency_of_an_ideal_solar_cell_0.5_μm_thick_by_direct_absorption_percent": 0.0}, "structure": {"cell": {"a": 7.424, "c": 20.285}, "sites": [["Na", "3a", 0, 0, 0], ["Na", "3a", 0, 0, 0.4826], ["Tl", "3a", 0, 0, 0.1951], ["Y", "3a", 0, 0, 0.6744], ["Br", "9b", 0.0062, 0.3237, 0.7468], ["Br", "9b", 0.0171, 0.6106, 0.2528]], "relaxed_in": "r²SCAN+rVV10", "starting_structure": "a calculated one from the Alexandria database"}, "ground_state": {"method": "r²SCAN+rVV10", "program": "dft", "energy_above_hull_meV_per_atom": 33, "magnetic_order": "none"}, "notes_on_the_results": {"notes": ["Every transition is moved up by 0.61 eV, which makes the least direct gap 4.89 eV, as in HSE06. The band gap in HSE06 is 4.79 eV, and without phonons nothing is absorbed between the two.", "The transition across r²SCAN+rVV10's least direct gap, at a point near k = (0, 0.1, 1.08), is weak: its Kane energy 2|p|²/m is 0.77 eV, as a mean over polarisations (1.0 across c and 0.28 along c). The first transition at that point whose mean Kane energy is 1 eV or more lies 0.87 eV higher. But absorption is strong just above that gap, so the transition across the least direct gap doesn't describe the edge.", "Up to 12 eV, the mean ε₂, smoothed by 0.1 eV, has peaks of 2.7 at 5.0 eV, 5.3 at 6.3 eV, 3.3 at 8.2 eV and 4.0 at 9.9 eV.", "Spin–orbit coupling, which is left out, narrows the least direct gap by 0.38 eV, and may move the onsets by as much."]}, "run_times": {"this_property": ["HSE06 single point with band energies (10 atoms, 16 k-points, bands at 7 k-points): 31 s on 16 vCPUs (Intel Xeon).", "r²SCAN+rVV10 single point with independent-particle optics (10 atoms, 4×4×4 k-mesh, 104 bands, k·p interpolation between the k-points): 49 s on 4 vCPUs (Intel Xeon).", "r²SCAN+rVV10 single point with independent-particle optics (10 atoms, 4×4×4 k-mesh, 1 k-point for the optics, 32 empty bands): 83 s on 4 vCPUs (Intel Xeon).", "Together these used 17 vCPU-minutes."]}}